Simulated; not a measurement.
{"formula": "Ca3NbO6", "space_group": "R-3", "property": "lattice thermal conductivity", "of": {"temperature_K": 300}, "method": {"name": "harmonic phonons by finite displacements in r²SCAN", "program": "Our DFT code for the forces and phonopy 4.13 for the interpolation, with our own scripts for the force constants and sums", "known_error": "In our tests of r²SCAN, 11 of 136 crystals with a measured structure had an imaginary mode, and in 7 crystals whose lowest mode was at 20i to 73i cm⁻¹, VASP's lay within 9 cm⁻¹ of it."}, "notes": ["The electrons are smeared by 0.15 eV, which weakens any anomaly that comes from the Fermi surface.", "The k-points can move a metal's low modes far: in our tests a denser mesh raised one by half in one metal, and made a large imaginary one real in another.", "The spectrum is that of this magnetic state, and weak moments that the real metal lacks could hide an instability.", "Wavevectors q are in the reciprocal axes of the conventional cell.", "The remaining notes are on the crystal's structure and ground state.", "Without a U, r²SCAN can turn an insulating oxide or halide with moments into a metal.", "r²SCAN can give a metal moments that are too large, or that the real one lacks, and can choose the wrong order."], "caution": "Some of these results are doubtful; see the notes after them.", "structure": {"cell": {"a": 9.479, "c": 11.047}, "sites": [["Ca", "18f", 0.0399, 0.2688, 0.2055], ["Nb", "3a", 0, 0, 0], ["Nb", "3b", 0, 0, 0.5], ["O", "18f", 0.026, 0.1791, 0.8918], ["O", "18f", 0.0282, 0.1907, 0.4038]], "relaxed_in": "r²SCAN", "starting_structure": "a calculated one from the Alexandria database"}, "values": {"conductivity_W_per_m_K": null}, "ground_state": {"method": "r²SCAN", "program": "our DFT code", "energy_above_hull_meV_per_atom": 99, "magnetic_order": "ferromagnetic", "kind_of_order_is_decided_in_this_method": false}, "notes_on_the_results": {"notes": ["No conductivity was calculated, since the Boltzmann equation needs every phonon to be real.", "The imaginary modes weren't calculated again with more k-points, although too few can make one where the bands are steep.", "There are imaginary modes at 4 of the 4 wavevectors that were calculated. The lowest calculated mode is 115i cm⁻¹ at q = (0, 1/2, 1). It has 81% of its kinetic energy on Nb and 15% on O, and moves the atoms mostly perpendicular to c. Nb moves furthest. So in r²SCAN the crystal would distort at 0 K, but that functional can invent such a mode in a magnetic metal. In our test it gave a stable ferromagnet (hcp Co) a mode of about 250i cm⁻¹ in two codes, where PBEsol has a real one at 266 cm⁻¹.", "The remaining notes are on the crystal's structure and ground state.", "The magnetic order is undecided, since the lowest states are too close to rank with confidence."]}, "run_times": {"this_property": ["Our DFT code, r²SCAN single point, 96 runs (spin-polarised): from 17 s (20 atoms, 128 k-points) to 2.3 min (40 atoms, 64 k-points) on 16 vCPUs (AMD EPYC), summing to 2.0 h.", "phonopy, phonon spectrum and thermal properties from given force constants (20 atoms): 2 s on 4 vCPUs (Intel Xeon).", "phonopy, phonon density of states from given force constants (20 atoms): 1 s on 4 vCPUs (Intel Xeon).", "Together these used 33 vCPU-hours."]}}